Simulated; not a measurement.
{"formula": "GeO2", "space_group": "P3_121", "property": "pair of antisites", "of": {"defect": "Ge and O on each other's sites", "ends_as": "another defect, in which an exchanged atom lies far from the site that it was given", "charge": 0}, "method": {"name": "r²SCAN supercell, relaxed in a fixed cell", "program": "dft", "known_error": "It wasn't checked against measurement; in seven tests a larger cell changed it by up to 0.34 eV, and may change it by more where the two atoms aren't neighbours or leave their sites."}, "notes": ["Two nearby atoms of unlike elements, from among Ge and O, were exchanged in a supercell of 72 atoms that repeats every 10.0 Å, and all atoms were relaxed in the fixed cell.", "Only the neutral defect was calculated, though in a crystal with a gap a charged one may cost less.", "The remaining notes are on the crystal's structure and ground state.", "A real form can lie above another if it is made at high pressure or temperature. DFT can also misrank two forms, as r²SCAN puts rutile above anatase, and hcp Co above bcc.", "The gap in r²SCAN is typically 20 to 30% too narrow, by our tests."], "caution": "Some of these results are doubtful; see the notes after them.", "values": {"energy_to_exchange_two_nearby_atoms_eV": 11.95}, "structure": {"cell": {"a": 4.988, "c": 5.675}, "sites": [["Ge", "3a", 0.451, 0, "1/3"], ["O", "6c", 0.093, 0.6968, 0.4232]], "relaxed_in": "r²SCAN", "starting_structure": "a measured one from the Crystallography Open Database"}, "ground_state": {"method": "r²SCAN", "program": "dft", "energy_above_hull_meV_per_atom": 58, "magnetic_order": "none"}, "notes_on_the_results": {"notes": ["The cheapest pair that stays exchanged is Ge–O (3.63 Å), whose exchange takes 11.95 eV.", "The exchanged Ge ends 1.7 Å from the site that it was given, so the energy is that of what the swap turns into, and not of a plain pair of antisites. The distances that shorten by 0.4 Å or more, to under 3.6 Å, are 1 Ge–O from 3.42 to 1.75 Å, 1 Ge–O from 2.88 to 1.83 Å, 1 Ge–O from 3.39 to 1.88 Å, 1 Ge–Ge from 3.16 to 2.47 Å, 1 Ge–Ge from 3.16 to 2.66 Å, 1 Ge–Ge from 4.08 to 2.77 Å and 30 more, which may include new bonds. Besides, 4 O and 2 Ge move by 0.6 to 1.7 Å.", "The crystal's gap in r²SCAN is 4.22 eV, and the swap leaves 4.0 electrons in it, about 0.4 eV above the valence band, and 6.0 electrons in it, about 1.0 eV above the valence band, and 2.0 electrons in it, about 1.9 eV above the valence band. Further filled levels lie up to about 0.3 eV above the valence band.", "A learned potential (PET-OMat) gave DFT its first guess. It also pushed the atoms around this pair to look for other minima, and the lowest that it reached in that way led DFT to the form that counts. Also relaxed: Ge–O (3.63 Å) from its first guess, 0.56 eV higher. Ge–O (1.74 Å) doesn't count, since on relaxing one of the two atoms goes back to its own site. Ge–O (3.39 Å) and Ge–O (3.42 Å) don't count, since in that potential one of the two atoms goes back to its own site.", "The remaining notes are on the crystal's structure and ground state.", "The crystal lies 58 meV per atom above another structure of this formula, one from the Materials Project in space group P4_2/mnm."]}, "run_times": {"this_property": ["The learned potential PET-OMat, relaxations of a supercell with an antisite pair, 2 runs (72 atoms): 48 s (1 defect position) and 4.8 min (3 defect positions) on 16 vCPUs (AMD EPYC).", "r²SCAN relaxation in a fixed cell, 4 runs (72 atoms, 9 k-points): from 3.3 min (11 steps) to 18 min (18 steps) on 16 vCPUs, summing to 32 min.", "r²SCAN single point, 7 runs (72 atoms): from 31 s (18 k-points) to 3.6 min (9 k-points, spin-polarised) on 16 vCPUs, summing to 16 min.", "r²SCAN single point, 2 runs (9 atoms): 11 s (72 k-points) and 13 s (144 k-points) on 4 vCPUs (Intel Xeon).", "Together these used 14 vCPU-hours.", "Its runs, timed or not, include those on the perfect crystal."]}}